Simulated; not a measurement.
{"formula": "Ca2MnVO7", "space_group": "Cm", "property": "dielectric response", "method": {"name": "r²SCAN+U (U = 1.7 eV on Mn and 1 eV on V) finite displacements for the vibrations and the Born charges, by forces and Berry phases, and HSE06 perturbation theory for the electronic permittivity, at 0 K, in its magnetic order", "program": "dft", "known_error": "In our tests of this method on magnetic insulators in which HSE06 gave a value, most of them with a U, the electronic permittivity was typically 5% from the measured one (12 crystals, whose mean errors reached 10%), and the static one typically 7% (15, many measured at room temperature, whose mean errors reached 21%)."}, "notes": ["Perturbation theory here doesn't take r²SCAN with spin, so the electronic permittivity is HSE06's, on the same structure.", "The indices and the reflectance, at normal incidence, hold well below the gap and above the vibrations, and the polarisability is by Clausius and Mossotti's relation. A single permittivity is a mean over directions, and the single index and the reflectance follow from the mean electronic permittivity. The principal indices are listed lowest first, and the birefringence is their spread.", "Tensors have x along a and y in the plane of a and b, and a Born tensor is that of the atom at its site's listed position, with a row for each direction of the field. An element's sites are numbered in the structure's order.", "The listed frequencies are harmonic, at Γ and transverse, with each degenerate set given once. Stability away from Γ wasn't calculated.", "The static permittivity is for a cell that keeps its shape, so it leaves out any part from a piezoelectric strain.", "The remaining notes are on the crystal's structure and ground state.", "In our tests on oxides, the gap in r²SCAN with a U missed measured ones by 0.5 eV on average, and was about as often too wide as too narrow.", "r²SCAN+U can choose the wrong magnetic order, or give one to a crystal that really has none."], "structure": {"cell": {"a": 7.17, "b": 9.272, "c": 4.909, "beta": 101.78}, "sites": [["Ca", "4b", 0, 0.1949, 0], ["Mn", "2a", 0.2696, 0, 0.5907], ["V", "2a", 0.7195, 0, 0.4127], ["O", "2a", 0.1206, 0, 0.2827], ["O", "2a", 0.4958, 0, 0.5069], ["O", "2a", 0.8861, 0, 0.712], ["O", "4b", 0.2386, 0.3502, 0.2216], ["O", "4b", 0.2611, 0.1503, 0.7746]], "relaxed_in": "r²SCAN+U (U = 1.7 eV on Mn and 1 eV on V)", "starting_structure": "a calculated one from the Open Quantum Materials Database"}, "values": {"static_permittivity": 9.84, "electronic_permittivity": 3.48, "ionic_permittivity": 6.36, "refractive_index": 1.86, "principal_refractive_indices": [1.829, 1.854, 1.91], "birefringence": 0.081, "reflectance_below_the_gap": 0.091, "electronic_polarisability_Å3_per_formula_unit": 17.2, "static_permittivity_tensor": [[10.9, 0, -0.56], [0, 8.92, 0], [-0.56, 0, 9.73]], "electronic_permittivity_tensor": [[3.65, 0, 0.01], [0, 3.34, 0], [0.01, 0, 3.44]], "born_charges_e": [{"site": "Ca", "mean": 2.79, "tensor": [[2.6, 0.01, 0.17], [-0.1, 2.84, 0], [0.13, -0.09, 2.93]]}, {"site": "Mn", "mean": 3.87, "tensor": [[4.58, 0, -0.17], [0, 3.42, 0], [-0.05, 0, 3.62]]}, {"site": "V", "mean": 4.2, "tensor": [[5.08, 0, -0.27], [0, 3.72, 0], [-0.07, 0, 3.79]]}, {"site": "O1", "mean": -1.87, "tensor": [[-1.75, 0, -1.08], [0, -1.0, 0], [-0.87, 0, -2.85]]}, {"site": "O2", "mean": -2.27, "tensor": [[-5.23, 0, 1.19], [0, -0.65, 0], [1.07, 0, -0.92]]}, {"site": "O3", "mean": -1.98, "tensor": [[-2.04, 0, -1.43], [0, -1.08, 0], [-1.09, 0, -2.83]]}, {"site": "O4", "mean": -1.93, "tensor": [[-1.44, 0.45, 0.42], [0.2, -2.61, -1.28], [0.22, -1.37, -1.73]]}, {"site": "O5", "mean": -1.84, "tensor": [[-1.48, 0.23, 0.28], [0.07, -2.43, -1.16], [0.16, -1.22, -1.6]]}], "infrared_active_frequencies_cm-1": [95, 104, 120, 135, 149, 166, 197, 203, 220, 247, 273, 282, 286, 295, 313, 325, 328, 353, 362, 378, 382, 436, 463, 766, 804, 815, 832, 854, 883, 925], "permittivity_that_each_adds": [0.69, 0.76, 0.0, 0.0, 0.0, 0.05, 1.04, 0.0, 0.78, 0.05, 0.0, 0.56, 0.03, 0.6, 0.0, 0.01, 0.0, 0.07, 0.01, 0.43, 0.0, 0.01, 0.0, 0.42, 0.37, 0.39, 0.01, 0.0, 0.02, 0.06], "other_optical_frequencies_cm-1": [], "highest_polar_longitudinal_frequency_cm-1": 994}, "ground_state": {"method": "r²SCAN+U", "program": "dft", "energy_above_hull_meV_per_atom": 98, "magnetic_order": "antiferromagnetic"}, "notes_on_the_results": {"notes": ["Of the 6.36 that the ions add to the mean permittivity, 1.04 comes from the vibration at 197 cm⁻¹ (kinetic energy 66% Ca, 16% O and 11% Mn), 0.78 from that at 220 cm⁻¹ (47% Ca, 32% O and 13% Mn) and 0.76 from that at 104 cm⁻¹ (81% O and 17% Ca). The lowest vibration that adds 0.1 or more is at 95 cm⁻¹ (95% O), and adds 0.69. The polar vibrations' mean frequency, weighted by what each adds and taken over inverse squares, is 174 cm⁻¹.", "The lowest optical vibration's kinetic energy is 95% O, and the highest one's 98% O.", "For comparison, the crystal was relaxed again and calculated wholly in PBEsol, with a U of 3.9 eV on Mn and 2.4 eV on V. Its volume there is 1.1% smaller. Its gap on the k-mesh is then 1.70 eV. That gives a mean electronic permittivity of 4.08 and a static one of 11.5, with the lowest vibration at 88 cm⁻¹. That relaxation, and any run in PBEsol with phonons or Berry phases, count in this record's times, but not in its values."]}, "run_times": {"this_property": ["r²SCAN+U finite-difference Γ-point phonons with their ground state (22 atoms, 48 k-points, spin-polarised): 12 min on 16 vCPUs (Intel Xeon).", "r²SCAN+U single point with Berry-phase polarisation, 39 runs (22 atoms, 4×4×4 k-mesh, spin-polarised): 19 s to 2.5 min each on 16 vCPUs (Intel Xeon), summing to 26 min.", "HSE06 single point (22 atoms, 18 k-points, spin-polarised): 4.6 min on 16 vCPUs (Intel Xeon).", "HSE06 DFPT permittivity and Born charges with their ground state (22 atoms, 18 k-points, further k-points of its own for the field's response, spin-polarised): 4.7 min on 32 vCPUs (Intel Xeon).", "PBEsol+U single point, 4 runs (22 atoms, spin-polarised): from 13 s (18 k-points, light settings) to 26 s (36 k-points) on 4 vCPUs (Intel Xeon), summing to 77 s.", "PBEsol+U single point (22 atoms, 120 k-points, spin-polarised): 24 s on 16 vCPUs (Intel Xeon).", "PBEsol+U search for the lowest filling of the orbitals, 2 runs (22 atoms, 2×2×2 k-mesh, spin-polarised, light settings): 9 to 10 s each on 4 vCPUs (Intel Xeon).", "PBEsol+U relaxation (22 atoms, 36 k-points, spin-polarised, 7 steps): 25 s on 16 vCPUs (Intel Xeon).", "PBEsol+U single point with band energies, 3 runs (22 atoms, 120 k-points, spin-polarised): from 42 s (bands at 22 k-points) to 55 s (bands at 90 k-points) on 16 vCPUs (Intel Xeon), summing to 2.4 min.", "PBEsol+U DFPT Γ-point phonons, permittivity and Born charges with their ground state (22 atoms, 48 k-points, further k-points of its own for the field's response, spin-polarised): 2.2 min on 16 vCPUs (Intel Xeon).", "Together these used 15 vCPU-hours."]}}